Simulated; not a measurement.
{"formula": "InAlSe2", "space_group": "P-1", "property": "Bader charges", "method": {"name": "r²SCAN+rVV10, with Bader's analysis of the density", "program": "our DFT code", "known_error": "In our tests on over 100 crystals, our DFT code's and VASP's mean charges of an element differed by 0.01 e in the median, and by about 0.3 e at most, in perchlorates, where our DFT code's match a calculation with all the electrons."}, "notes": ["A Bader charge is not an oxidation state: in a salt it's usually smaller, and in an alloy it also counts how the atoms share the space.", "Our own script averages the atoms' charges, and gives any maximum of the density on a bond between two like atoms of a non-metal or metalloid to those atoms."], "caution": "The crystal's structure or ground state is in some doubt; see the notes after the results.", "values": {"mean_charges_e": {"In": 0.62, "Al": 2.22, "Se": -1.42}, "mean_basin_volumes_Å3": {"In": 27.7, "Al": 6.1, "Se": 36.6}}, "structure": {"cell": {"a": 6.158, "b": 6.361, "c": 6.974, "alpha": 104.51, "beta": 102.56, "gamma": 118.33}, "sites": [["In", "2i", 0.2138, 0.1931, 0.4006], ["Al", "2i", 0.2534, 0.5153, 0.0002], ["Se", "2i", 0.1461, 0.6483, 0.2987], ["Se", "2i", 0.3254, 0.1712, 0.9962]], "relaxed_in": "r²SCAN+rVV10", "starting_structure": "a calculated one from the Alexandria database"}, "ground_state": {"method": "r²SCAN+rVV10", "program": "our DFT code", "energy_above_hull_meV_per_atom": 62, "magnetic_order": "none"}, "notes_on_the_results": {"notes": ["The remaining notes are on the crystal's structure and ground state.", "The crystal lies 62 meV per atom above another structure of this formula, one from OQMD in space group I4/mcm.", "At its size, the gap in r²SCAN+rVV10 is typically 20 to 40% too narrow, by our tests, and can be under half the real one."]}, "run_times": {"this_property": ["Our DFT code, r²SCAN+rVV10 single point with Bader charges (8 atoms, 6×6×6 k-mesh): 10 s on 16 vCPUs (AMD EPYC)."]}}